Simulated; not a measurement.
{"formula": "CaTiF6", "space_group": "C2/m", "property": "refractive index and optical absorption", "method": {"name": "r²SCAN by independent particles, moved to HSE06's gap, without excitons, local fields, phonons or spin–orbit coupling", "program": "dft", "known_error": "In our tests on 54 crystals with direct gaps over 1.2 eV, it missed the refractive index measured below the gap by 3% on average, while Abbe numbers were about a quarter too high, and absorption near the edge was often only half the measured."}, "notes": ["The onsets share the error of HSE06's gap. We have no test on such crystals, and in our tests on other compounds of early transition metals HSE06 was usually wider than the measured gap, mostly an edge of absorption, by 0.4 to 1.0 eV.", "Coordinates of k are in the reciprocal axes of the conventional cell.", "The remaining notes are on the crystal's structure and ground state.", "The gap of a halide in r²SCAN is typically 25 to 35% too narrow, by our tests."], "structure": {"cell": {"a": 9.94, "b": 5.829, "c": 5.74, "beta": 125.23}, "sites": [["Ca", "2a", 0, 0, 0], ["Ti", "2d", 0, 0.5, 0.5], ["F", "4i", 0.2739, 0, 0.3363], ["F", "8j", 0.0311, 0.2731, 0.7572]], "relaxed_in": "r²SCAN", "starting_structure": "a calculated one from the Alexandria database"}, "values": {"refractive_index_at_long_wavelengths": 1.45, "electronic_permittivity": 2.09, "refractive_index_at_589_nm": 1.46, "birefringence_at_long_wavelengths": 0.0, "birefringence_at_589_nm": 0.0, "abbe_number": 51, "onset_of_direct_absorption_at_1_per_μm_eV": 7.21, "onset_above_band_gap_eV": 0.13, "onset_of_direct_absorption_at_10_per_μm_eV": 7.59, "direct_absorption_at_589_nm_per_μm": 0, "efficiency_of_an_ideal_solar_cell_0.5_μm_thick_by_direct_absorption_percent": 0.0}, "ground_state": {"method": "r²SCAN", "program": "dft", "energy_above_hull_meV_per_atom": 0, "magnetic_order": "none"}, "notes_on_the_results": {"notes": ["Every transition is moved up by 1.68 eV, which makes the least direct gap 7.08 eV, as in HSE06. That is also its band gap.", "The transition across r²SCAN's least direct gap, at the zone-boundary point k = (1, 0, 0), is forbidden or nearly so: its Kane energy 2|p|²/m is under 0.01 eV. The first transition at that point whose mean Kane energy is 1 eV or more lies 0.55 eV higher.", "The polarisations' onsets lie close together: their spread, from where one reaches 1 per μm to where all do, is 0.03 eV.", "Up to 14 eV, the mean ε₂, smoothed by 0.1 eV, has 5 peaks, of which the lowest in energy and the most prominent are 6.2 at 7.8 eV, 0.71 at 8.8 eV, 2.5 at 10.4 eV and 4.6 at 11.4 eV."]}, "run_times": {"this_property": ["HSE06 single point with band energies (8 atoms, 48 k-points, bands at 6 k-points): 9 s on 16 vCPUs (AMD EPYC).", "r²SCAN single point with independent-particle optics (8 atoms, 5×5×5 k-mesh, 70 bands, k·p interpolation between the k-points): 26 s on 4 vCPUs (AMD EPYC).", "r²SCAN single point with independent-particle optics (8 atoms, 5×5×5 k-mesh, 1 k-point for the optics, 28 empty bands): 11 s on 4 vCPUs (AMD EPYC).", "Together these used 4.9 vCPU-minutes."]}}